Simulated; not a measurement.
{"formula": "Ba2EuSbO6", "space_group": "C2/m", "property": "the electronic and static permittivities, Born charges and optical vibrations at Γ", "method": {"name": "the dielectric response, starting from the crystal as relaxed in r²SCANh", "program": "our DFT code", "run_in": "r²SCAN, with HSE06's ε∞", "as_run": ["A magnet's response isn't set up here in r²SCANh, so the crystal was relaxed again in r²SCAN. Its cell is then 0.8% larger, and its gap on the k-mesh is 0.61 eV."], "in_general": "Perturbation theory gives the electronic permittivity and, except in most magnets, the Born charges. Where it can't take the ground state's functional, another stands in. Harmonic vibrations give the ions' part. Against measurements, r²SCAN's electronic permittivity was typically 5% off (HSE06's 2%), at worst 31% high or 66% low, and the top frequency 3%. Across 120 crystals, r²SCAN's static permittivity was typically 4% off below 20, and 21% above. Our DFT code gives the electrons' response and force constants. A repeat uses VASP. Our own scripts take slopes where runs give only forces or Berry phases, impose symmetry and sum rules, find the modes, and apply Gonze and Lee's formulas."}, "notes": ["A magnet's response isn't set up here in r²SCANh, so the crystal was relaxed again in r²SCAN. Its cell is then 0.8% larger, and its gap on the k-mesh is 0.61 eV."], "caution": "Some of these results are doubtful; see the notes after them.", "values": {"electronic_permittivity": "3.88 (in HSE06, on the structure from r²SCAN)", "static_permittivity": 22.1, "refractive_index": "1.971 (in HSE06, on the structure from r²SCAN)", "birefringence": "0.005 (in HSE06, on the structure from r²SCAN)", "lowest_optical_vibration_at_Γ_in_cm⁻¹": "-13 (in r²SCAN)", "highest_vibration_at_Γ_without_the_longitudinal_shift_in_cm⁻¹": "736 (in r²SCAN)", "highest_vibration_at_Γ_with_the_longitudinal_shift_in_cm⁻¹": 736}, "structure": {"cell": {"a": 10.366, "b": 6.005, "c": 6.005, "beta": 125.13}, "sites": [["Ba", "4i", 0.2496, 0, 0.7484], ["Eu", "2a", 0, 0, 0], ["Sb", "2d", 0, 0.5, 0.5], ["O", "4i", 0.2669, 0, 0.2369], ["O", "8j", 0.0159, 0.2664, 0.283]], "relaxed_in": "r²SCANh", "starting_structure": "a measured one from the Crystallography Open Database"}, "notes_on_the_results": {"notes": ["Our DFT code calculated the vibrations at Γ and the Born charges in r²SCAN, from the forces and the Berry phases with atoms moved, for the relaxed crystal, in its magnetic order. Perturbation theory here doesn't take that functional with spin, so the electronic permittivity is HSE06's, on the same structure. In our tests HSE06's electronic permittivity was 5% below the measured one in MnO, but about two fifths above it in EuS.", "Electronic permittivity ε∞, with the ions held: 3.88 along b, and from 3.88 to 3.90 in the plane of a and c, with a mean of 3.88. Well below the gap and above the vibrations, the mean gives a refractive index of 1.971, and the birefringence is 0.005.", "Born charges in e, as means over directions: Ba +2.71, Eu +4.21, Sb +5.18, O1 −2.47 (principal values −3.49, −1.98 and −1.94), O2 −2.47 (principal values −3.49, −1.97 and −1.95).", "Static permittivity, with the ions free and the cell held: 23.3 along b, and from 20.7 to 22.5 in the plane of a and c, with a mean of 22.1. Of the 18.2 that the ions add to the mean, 3.31 comes from the vibration at 102 cm⁻¹ (kinetic energy 56% Ba, 18% O, 13% Sb and 12% Eu), 2.99 from that at 105 cm⁻¹ (57% Ba, 18% O, 14% Sb and 12% Eu) and 2.41 from that at 111 cm⁻¹ (57% Ba, 16% O, 14% Sb and 13% Eu). No mean frequency of the polar vibrations is given, since the lowest vibration came out imaginary.", "Optical vibrations at Γ, without the longitudinal shift, run from 13i to 736 cm⁻¹, and number 27. The lowest one's kinetic energy is 100% O, and the highest one's 100% O. With the field that a long polar wave brings, the polar vibrations reach 707 cm⁻¹ at most, so the highest frequency is still the 736 of one that isn't polar.", "The lowest frequency is too near zero to tell whether the crystal would distort, since for such a vibration a real one under 32 cm⁻¹ can't be told from an imaginary one.", "By site, the lowest vibration's kinetic energy is 81% O2 and 18% O1.", "For comparison, the crystal was relaxed again and calculated wholly in PBEsol, with a U of 8.8 eV on Eu. Its volume there is 1.3% smaller. That gives a mean electronic permittivity of 4.43 and a static one of 23.6, with the lowest vibration at 37 cm⁻¹."], "on_the_method": {"caveats": ["No mean frequency of the polar vibrations is given, since the lowest vibration came out imaginary.", "The lowest frequency is too near zero to tell whether the crystal would distort, since for such a vibration a real one under 32 cm⁻¹ can't be told from an imaginary one.", "Our DFT code calculated the vibrations at Γ and the Born charges in r²SCAN, from the forces and the Berry phases with atoms moved, for the relaxed crystal, in its magnetic order. Perturbation theory here doesn't take that functional with spin, so the electronic permittivity is HSE06's, on the same structure. In our tests HSE06's electronic permittivity was 5% below the measured one in MnO, but about two fifths above it in EuS."]}}, "run_times": {"this_calculation": ["Our DFT code, r²SCAN relaxation (20 atoms, 64 k-points, spin-polarised, 6 steps): 23 s on 16 vCPUs (Intel Xeon).", "Our DFT code, r²SCAN single point, 2 runs (20 atoms, spin-polarised): 12 s (108 k-points) and 15 s (144 k-points) on 16 vCPUs (AMD EPYC).", "Our DFT code, r²SCAN single point with band energies, 2 runs (20 atoms, 108 k-points, spin-polarised): 23 s (bands at 38 k-points) and 26 s (bands at 150 k-points) on 16 vCPUs (AMD EPYC).", "Our DFT code, r²SCAN finite-difference Γ-point phonons with their ground state (20 atoms, 108 k-points, spin-polarised): 44 min on 16 vCPUs (AMD EPYC).", "Our DFT code, r²SCAN single point with Berry-phase polarisation, 19 runs (20 atoms, 144 k-points, spin-polarised): 88 s to 14 min each on 16 vCPUs, summing to 2.1 h.", "Our DFT code, HSE06 single point (20 atoms, 30 k-points, spin-polarised): 36 s on 16 vCPUs (AMD EPYC).", "Our DFT code, HSE06 DFPT permittivity and Born charges with their ground state (20 atoms, 30 k-points, spin-polarised): 36 min on 32 vCPUs (AMD EPYC).", "Our DFT code, PBEsol+U single point, 4 runs (20 atoms, spin-polarised): from 11 s (32 k-points) to 18 s (24 k-points, light settings) on 4 vCPUs, summing to 60 s.", "Our DFT code, PBEsol+U single point (20 atoms, 147 k-points, spin-polarised): 21 s on 16 vCPUs (AMD EPYC).", "Our DFT code, PBEsol+U search for the lowest filling of the orbitals, 2 runs (20 atoms, 15 k-points, spin-polarised, light settings): 29 to 53 s each on 4 vCPUs.", "Our DFT code, PBEsol+U relaxation (20 atoms, 32 k-points, spin-polarised, 6 steps): 19 s on 16 vCPUs (Intel Xeon).", "Our DFT code, PBEsol+U single point with band energies, 2 runs (20 atoms, 147 k-points, spin-polarised): 24 s (bands at 56 k-points) and 40 s (bands at 88 k-points) on 16 vCPUs (AMD EPYC).", "Our DFT code, PBEsol+U DFPT Γ-point phonons, permittivity and Born charges with their ground state (20 atoms, 32 k-points, 192-point k-mesh for the field's response in a reduced basis, spin-polarised): 34 min on 16 vCPUs (Intel Xeon).", "Together these used 75 vCPU-hours."]}}